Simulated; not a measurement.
{"material": "amorphous Sb₃₃As₁₇Se₅₀", "family": "infrared chalcogenide glasses", "design": {"base": "Se", "second": "Sb", "second_percent": 33, "third": "As", "third_percent": 17, "fourth": null, "fourth_percent": 0}, "nominal_atomic_percent": {"As": 17.0, "Sb": 33.0, "Se": 50.0}, "method": "One cell of this glass, which learned potentials quenched from the melt and DFT then relaxed. One cell's values scatter about the glass's. The melts were cooled under a load, which was chosen to bring six trial glasses near their measured densities. So fast a quench leaves more disorder than a real glass has, and the composition may really crystallise or unmix. VASP then calculated the cells in r²SCAN+rVV10 at one k-point, without spin. A cell counts as relaxed if no force is over 0.15 eV/Å. A learned potential proposes how the ions follow a strain or a field, and directions in which it slides are pinned. That can leave one cell's modulus a fifth too high. The moduli are Voigt's averages, an upper bound. Neighbours are counted within 0.4 Å of the sum of their covalent radii but not across four-membered rings, and their means are over the atoms. The mean bond length averages each kind of bond's median. The formation energy is from the elements' crystals and molecules, whose runs had their own cutoff and k-meshes, with no correction. The electrons' responses are plain r²SCAN's. The spectrum is of independent electrons on a finer mesh, with the empty bands raised by HSE06's shift. Tauc's line is fitted where α is 100,000 to 400,000 per cm. The index is at 1550 nm, from that spectrum alone. The index leaves out the defects' absorption, below the Tauc gap or under 0.25 eV in r²SCAN. A nearly gapless cell's index can be a fifth from the others'.", "check_against_measurements": {"summary": "Against measurements on chalcogenide films and glasses, this method's mean error, and its root-mean-square error in a change, were: density 3% low and 4% (32 cases, and 1 with no value); Young's modulus 14% low and 20% (32 cases); index 7% high and 11% (18 cases); dielectric constant κ 4% high and 24% (8 cases, and 2 with no value); Tauc gap 22% low and 29% (27 cases). Over amorphous materials of all sorts, they were 1% high and 2% for 50 bond lengths, and 1% high and 13% for 53 coordination numbers. Between like materials the Tauc gap did no better than predicting no change. There were too few cases to judge dielectric constant κ. No formation energy or thermal conductivity was compared.", "properties": {"density": {"bar": "met", "least_change_taken_as_resolved": "10%"}, "Young's modulus": {"bar": "missed, with an error in a change of 20%, against a bar of 13% and 44% for predicting no change", "least_change_taken_as_resolved": "22%"}, "refractive index": {"bar": "missed, with an error in a change of 11%, against a bar of 3.5% and 22% for predicting no change", "least_change_taken_as_resolved": "13%"}, "mean bond length": {"bar": "missed, with an error in a change of 2.7% among films, against a bar of 2% and 22% for predicting no change", "least_change_taken_as_resolved": "4%"}, "mean coordination number": {"bar": "missed, with an error in a change of 13% (15% among films), against a bar of 10% and 69% for predicting no change", "least_change_taken_as_resolved": "17%"}}, "failed": {"Tauc gap, between like materials": "an error in a change of 29%, against a bar of 9% and 24% for predicting no change"}}, "atoms_in_the_cell": {"As": 17, "Sb": 33, "Se": 50}, "density_g_per_cm3": 5.131, "youngs_modulus_gpa": 19.239, "mean_coordination": 2.6, "mean_bond_length_angstrom": 2.612, "formation_energy_ev_per_atom": -0.109, "static_dielectric_constant": 23.159, "refractive_index": 3.404, "tauc_gap_ev": 1.214, "bulk_modulus_gpa": 15.14, "shear_modulus_gpa": 7.467, "electronic_dielectric_constant": 10.584, "hse06_gap_between_levels_at_gamma_ev": 1.359, "failures": [], "structure_from_the_learned_potential": {"cubic_cell_side_angstrom": 14.285, "positions_angstrom": {"As": [[5.424, 0.185, 13.503], [0.72, 5.436, 3.046], [10.829, 1.628, 10.82], [7.669, 4.767, 2.389], [0.727, 13.948, 10.127], [7.68, 7.056, 1.459], [5.396, 7.184, 0.521], [1.999, 0.137, 7.926], [10.587, 11.74, 13.445], [0.952, 7.258, 6.065], [3.561, 2.239, 2.241], [5.03, 5.354, 5.836], [0.617, 9.264, 7.433], [5.498, 4.461, 3.54], [9.619, 0.767, 8.887], [12.811, 4.693, 2.001], [4.14, 6.083, 2.277]], "Sb": [[10.916, 6.941, 9.385], [3.37, 8.139, 3.998], [8.844, 9.704, 11.012], [0.143, 5.227, 11.688], [0.953, 3.818, 5.099], [5.457, 10.375, 13.604], [10.21, 12.471, 8.805], [13.369, 1.768, 4.319], [6.207, 5.315, 13.043], [7.956, 12.671, 1.185], [5.038, 2.803, 6.828], [12.27, 3.49, 9.41], [7.217, 1.504, 10.171], [13.007, 10.89, 12.505], [1.869, 0.25, 1.607], [2.974, 2.49, 10.711], [10.488, 1.747, 6.534], [13.279, 12.403, 6.388], [9.736, 1.842, 1.786], [12.463, 0.952, 14.014], [7.51, 5.633, 6.788], [12.04, 7.605, 13.962], [2.974, 8.347, 10.93], [6.292, 0.783, 3.844], [10.248, 8.089, 4.88], [8.043, 11.071, 5.668], [2.296, 10.907, 1.92], [0.655, 5.509, 8.022], [2.35, 12.523, 12.082], [2.262, 4.372, 1.159], [6.071, 14.115, 7.632], [7.049, 8.161, 8.139], [4.169, 10.345, 7.884]], "Se": [[5.115, 13.251, 5.388], [5.844, 9.424, 5.911], [0.283, 6.726, 13.783], [9.275, 12.46, 11.541], [12.92, 12.822, 9.804], [2.202, 10.638, 6.165], [1.281, 14.006, 4.254], [9.357, 9.255, 7.204], [11.512, 6.735, 2.098], [11.545, 3.739, 3.807], [0.106, 2.131, 1.109], [4.6, 10.129, 2.836], [13.963, 12.267, 3.842], [11.541, 14.245, 1.959], [13.051, 1.525, 7.036], [7.412, 12.0, 8.492], [9.386, 9.613, 13.585], [0.166, 12.751, 13.653], [1.935, 10.628, 10.177], [6.046, 3.598, 9.179], [10.717, 12.906, 6.083], [3.73, 7.801, 8.457], [2.988, 2.223, 4.577], [8.471, 13.659, 3.558], [12.893, 9.813, 0.656], [3.944, 13.613, 9.134], [8.48, 6.495, 13.545], [5.28, 13.197, 1.298], [11.361, 9.328, 10.393], [9.384, 10.071, 3.52], [5.554, 8.971, 11.426], [13.088, 6.184, 6.289], [7.47, 2.284, 5.638], [3.132, 0.938, 13.336], [2.208, 2.516, 8.099], [2.864, 4.976, 11.342], [5.527, 12.523, 12.025], [6.591, 3.519, 0.557], [10.383, 4.132, 7.759], [8.545, 0.462, 14.109], [2.835, 10.14, 13.716], [8.909, 2.977, 11.427], [12.791, 9.864, 6.456], [1.229, 8.655, 2.622], [10.979, 3.154, 14.179], [8.003, 6.862, 4.562], [0.403, 1.803, 11.169], [0.063, 7.222, 9.972], [11.458, 5.256, 11.32], [8.485, 6.912, 10.256]]}}, "structure_relaxed_by_dft": {"cubic_cell_side_angstrom": 14.407, "positions_angstrom": {"As": [[5.435, 0.301, 13.732], [0.738, 5.358, 3.197], [10.673, 1.388, 11.215], [7.85, 4.989, 2.475], [0.751, 0.203, 9.995], [7.647, 7.175, 1.278], [5.373, 7.019, 0.303], [2.191, 0.81, 7.997], [10.823, 11.745, 13.739], [0.892, 7.053, 6.132], [3.53, 2.169, 2.368], [5.24, 5.413, 5.766], [0.733, 9.16, 7.46], [5.636, 4.51, 3.458], [9.574, 0.46, 9.229], [12.934, 4.799, 2.048], [4.182, 6.125, 2.242]], "Sb": [[11.033, 6.895, 9.515], [3.325, 8.348, 4.006], [8.855, 9.235, 11.994], [0.397, 5.459, 11.95], [0.796, 3.609, 5.172], [5.328, 10.669, 13.505], [10.173, 12.218, 9.283], [13.337, 1.585, 4.313], [6.394, 5.023, 13.207], [7.988, 12.649, 1.197], [5.339, 2.906, 6.756], [12.184, 3.249, 9.799], [7.195, 1.539, 10.1], [13.096, 11.192, 12.288], [1.804, 0.246, 1.633], [3.325, 2.839, 11.099], [10.526, 1.452, 6.848], [13.37, 12.409, 6.801], [9.852, 1.734, 1.638], [12.69, 1.143, 13.908], [7.794, 5.705, 6.48], [12.56, 7.896, 14.21], [2.853, 8.777, 10.851], [6.527, 0.81, 3.656], [10.36, 8.298, 4.875], [7.992, 11.167, 5.814], [1.972, 10.858, 1.674], [0.334, 5.365, 8.122], [2.242, 12.982, 11.713], [2.309, 4.353, 1.262], [6.112, 14.2, 7.47], [7.221, 8.003, 8.182], [4.184, 10.426, 7.639]], "Se": [[5.208, 13.475, 5.15], [5.88, 9.432, 5.825], [0.706, 7.014, 13.959], [9.061, 11.963, 12.038], [12.443, 13.071, 10.215], [2.155, 10.439, 5.901], [1.093, 14.112, 4.41], [9.347, 9.317, 7.308], [11.864, 6.99, 2.183], [11.607, 3.766, 3.736], [0.078, 2.164, 1.17], [4.36, 10.332, 2.734], [13.756, 12.489, 4.202], [11.73, 14.299, 1.577], [13.131, 1.319, 7.046], [7.152, 12.04, 8.418], [9.947, 9.552, 14.375], [0.137, 13.103, 13.382], [1.687, 10.983, 9.961], [6.629, 3.757, 8.872], [10.781, 12.723, 6.613], [3.662, 7.982, 8.446], [2.983, 2.274, 4.71], [8.659, 13.687, 3.514], [13.416, 10.199, 0.577], [3.948, 13.886, 8.923], [8.593, 6.422, 13.587], [5.328, 13.291, 1.304], [11.226, 9.106, 10.883], [9.65, 10.366, 3.651], [5.398, 9.488, 11.176], [13.047, 6.237, 6.348], [7.678, 2.357, 5.409], [3.075, 0.932, 13.613], [2.827, 3.094, 8.467], [3.089, 5.338, 11.737], [5.558, 12.908, 12.11], [7.028, 3.425, 0.727], [10.38, 3.82, 8.05], [8.564, 0.266, 14.157], [2.766, 10.28, 13.619], [8.738, 2.797, 11.738], [12.946, 9.814, 6.755], [1.144, 8.618, 2.621], [11.0, 3.192, 14.213], [8.027, 7.252, 4.41], [0.777, 2.216, 11.268], [0.017, 7.246, 10.029], [11.548, 5.204, 11.467], [8.536, 6.635, 10.091]]}}, "run_times": ["melt and quench on a learned NEP in LAMMPS, and an anneal on PET-MAD-S 1.6, 6 runs (100 atoms): 1,118 to 1,229 s each on 4 vCPUs (AMD EPYC).", "r²SCAN+rVV10 relaxation in VASP, 6 runs (100 atoms): 502 to 1,097 s each on 16 vCPUs (AMD EPYC, Intel Xeon).", "r²SCAN response to a field in VASP, 4 runs (100 atoms): 1,803 to 2,129 s each on 16 vCPUs (AMD EPYC).", "r²SCAN+rVV10 force constants in VASP, 4 runs (100 atoms): 395 to 721 s each on 16 vCPUs (AMD EPYC, Intel Xeon).", "r²SCAN+rVV10 elastic constants in VASP, 6 runs (100 atoms): 589 to 1,351 s each on 16 vCPUs (AMD EPYC, Intel Xeon).", "HSE06 levels in VASP, 4 runs (100 atoms): 157 to 223 s each on 16 vCPUs (AMD EPYC, Intel Xeon).", "r²SCAN optical spectrum in VASP, 4 runs (100 atoms): 370 to 749 s each on 16 vCPUs (AMD EPYC, Intel Xeon)."]}